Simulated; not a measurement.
{"formula": "GdF3", "space_group": "Pnma", "property": "magnetic ordering temperature, exchange couplings and magnons", "method": {"name": "r²SCAN fit to collinear orders' energies, with a classical Monte Carlo", "program": "The DFT code and UppASD 6.0.2", "known_error": "Our tests had too few crystals with such spins to give its error."}, "notes": ["These values belong to the calculated collinear order, which may well not be the real one, and another order would have others.", "The couplings are from the energies of collinear orders, with the relaxed crystal held. 15 runs were made, in cells of up to 32 atoms. The k-meshes have 24 to 48 points.", "The Curie–Weiss temperature is much rougher than an ordering temperature, and can have the wrong sign where couplings compete.", "A coupling's neighbours are the number of such pairs that an atom of its first site has, on average.", "With the same couplings, quantum spins S would have mean-field and Curie–Weiss temperatures (S + 1)/S times as large as these classical ones.", "The model leaves out the spins' dipolar energy, which matters where they order at a few kelvin.", "The remaining notes are on the crystal's structure and ground state.", "The gap of a halide in r²SCAN is typically 25 to 35% too narrow, by our tests.", "r²SCAN can choose the wrong magnetic order, or give one to a crystal that really has none."], "caution": "The crystal's structure or ground state is in some doubt; see the notes after the results.", "structure": {"cell": {"a": 6.561, "b": 6.982, "c": 4.387}, "sites": [["Gd", "4c", 0.1314, 0.25, 0.0647], ["F", "4c", 0.4798, 0.25, 0.9199], ["F", "8d", 0.1653, 0.564, 0.8878]], "relaxed_in": "r²SCAN", "starting_structure": "a calculated one from the Open Quantum Materials Database"}, "values": {"curie_temperature_K": 0.98, "mean_field_temperature_K": 1.5, "curie_weiss_temperature_K": 1.5, "model_keeps_the_order": true, "magnon_bandwidth_meV": 0.19, "spin_wave_stiffness_meV_Å2": 0.23, "exchange_stiffness_pJ_per_m": 0.01, "mean_spins_with_what_they_induce_μB": {"Gd": 7.0}, "chief_couplings": [{"pair": "Gd–Gd", "distance_Å": 3.66, "neighbours": 2, "J_meV": 0.06}, {"pair": "Gd–Gd", "distance_Å": 3.93, "neighbours": 2, "J_meV": 0.11}, {"pair": "Gd–Gd", "distance_Å": 4.29, "neighbours": 2, "J_meV": -0.01}, {"pair": "Gd–Gd", "distance_Å": 4.39, "neighbours": 2, "J_meV": 0.02}, {"pair": "Gd–Gd", "distance_Å": 4.41, "neighbours": 4, "J_meV": 0.01}]}, "measured": ["Measured: Curie temperature 1.25 K (β-YF3 type)."], "ground_state": {"method": "r²SCAN", "program": "dft", "energy_above_hull_meV_per_atom": 0, "magnetic_order": "ferromagnetic", "kind_of_order_is_decided_in_this_method": false}, "notes_on_the_results": {"notes": ["They are fitted to E = −Σ J e·e over pairs of unit vectors, so a positive J favours parallel spins. There are 7 couplings, out to 6.0 Å, which take in those of longer bonds. Of the couplings, 2 are too small to tell from none, and taken as none. The fit misses the energies by 0.00 meV per spin, where those energies span 0.32 meV per spin.", "All of one atom's couplings add up to: Gd +0.38 meV.", "In the model this order is stable against every small turn, so no spiral, canting or other order lies lower.", "The magnons are from linear spin-wave theory without anisotropy. Their stiffness is the geometric mean of three principal values that run from 0.16 to 0.42 meV Å².", "The remaining notes are on the crystal's structure and ground state.", "The magnetic order is undecided, since the lowest states are too close to rank with confidence.", "The gap depends on the order: in r²SCAN and on the same k-points, another state, with opposed spins and no net moment, has a gap that is 0.13 eV wider."]}, "run_times": {"this_property": ["r²SCAN single point, 10 runs (spin-polarised): from 17 s (16 atoms, 48 k-points) to 47 s (32 atoms, 24 k-points) on 4 vCPUs (AMD EPYC), summing to 4.9 min.", "r²SCAN single point, 5 runs (32 atoms, spin-polarised): from 8 s (24 k-points) to 14 s (36 k-points) on 16 vCPUs (AMD EPYC), summing to 56 s.", "UppASD, classical Heisenberg Monte Carlo temperature scan with the model's ground state and spin waves (4 spins and 24 couplings per cell, supercells of some thousands of spins): 22 s on 16 vCPUs (AMD EPYC).", "Together these used 40 vCPU-minutes."]}}